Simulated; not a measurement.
{"formula": "Ca2MoO5", "space_group": "C2", "property": "effective masses", "method": {"name": "r²SCAN without spin–orbit coupling or phonons, as the bare bands' conductivity masses, averaged over each edge's carriers at 300 K", "program": "The DFT code and BoltzTraP2 26.3.1"}, "notes": ["A carrier's mass is the harmonic mean over directions.", "The distance to the next band is the least at one k-point, among the states within 0.1 eV of the edge.", "Coordinates of k are in the reciprocal axes of the conventional cell.", "The remaining notes are on the crystal's structure and ground state.", "In a wide-gap oxide of Ti, V, Nb, Ta, Mo or W, the gap in r²SCAN is typically 0 to 15% below the measured edge of absorption, by our tests."], "caution": "Some of these results are doubtful; see the notes after them.", "values": {"electron_mass_mₑ": 9.8, "electron_masses_by_direction_mₑ": {"at 2° from a": 4.6, "along b": 23, "at 2° from the normal to the ab plane": 23}, "electron_density_of_states_mass_mₑ": 13, "effective_density_of_conduction_states_at_300_K_per_cm3": 1.2e+21, "conduction_bottom_at": "near k = (0.27, 0, 0.33)", "distance_to_the_next_conduction_band_eV": 0.01, "hole_mass_mₑ": 2.7, "hole_masses_by_direction_mₑ": {"at 7° from c": 1.2, "at 7° from the normal to the bc plane": 5.3, "along b": 18}, "hole_density_of_states_mass_mₑ": 4.6, "effective_density_of_valence_states_at_300_K_per_cm3": 2.5e+20, "valence_top_at": "zone-boundary point k = (1, 0, −0.5)", "distance_to_the_next_valence_band_eV": 0.38}, "structure": {"cell": {"a": 10.414, "b": 4.339, "c": 6.45, "beta": 124.41}, "sites": [["Ca", "4c", 0.1963, 0, 0.7431], ["Mo", "2a", 0, 0.0648, 0], ["O", "2a", 0, 0.4727, 0], ["O", "4c", 0.0454, 0.9758, 0.318], ["O", "4c", 0.2134, 0.9985, 0.1276]], "relaxed_in": "r²SCAN", "starting_structure": "a calculated one from the Alexandria database"}, "ground_state": {"method": "r²SCAN", "program": "dft", "energy_above_hull_meV_per_atom": 71, "magnetic_order": "none"}, "notes_on_the_results": {"on_the_method": {"known_error": "We have no test on bands as narrow as its electrons', whose masses depend strongly on the functional, and whose real carriers often hop as small polarons, while in our tests the holes' masses of nine semiconductors were 13% off HSE06's."}}, "run_times": {"this_property": ["r²SCAN single point with band energies, 2 runs (8 atoms, 72 k-points): 6 s (bands at 1 k-point) and 13 s (bands at 137 k-points) on 4 vCPUs (AMD EPYC).", "r²SCAN single point with band energies, 4 runs (8 atoms, 72 k-points): from 7 s (bands at 264 k-points) to 13 s (bands at 320 k-points) on 16 vCPUs (AMD EPYC), summing to 42 s.", "BoltzTraP2, band interpolation and Boltzmann transport (8 atoms, 4 bands, 658 irreducible k-points): 11 s on 4 vCPUs (AMD EPYC).", "Together these used 13 vCPU-minutes."]}}